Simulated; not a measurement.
{"formula": "V4ZnGeN2", "space_group": "P-6m2", "property": "plasma frequency and Fermi velocity", "method": {"name": "r²SCAN", "program": "The DFT code and BoltzTraP2 26.3.1", "known_error": "In our tests on 28 metals, its plasma frequencies missed the measured ones by 13% in the median and were mostly too high, most of all in the magnets Fe and FeSn, at 1.7 and 2.6 times the measured."}, "notes": ["BoltzTraP2 interpolated the bands from 736 irreducible k-points. The sums over the Fermi surface are at 300 K, without spin–orbit coupling. The plasma frequency is Drude's, unscreened. All electrons are taken to have one mean free path λ, which isn't calculated. Correlations that make electrons heavier are left out.", "These are the figures of the magnetic order that is given, and can change much with that order."], "caution": "The crystal's structure or ground state is in some doubt; see the notes after the results.", "values": {"plasma_frequency_eV": 2.68, "rms_fermi_velocity_1e5_m_per_s": 2.66, "resistivity_times_mean_free_path_1e-16_ohm_m2": 20.6, "lowest_plasma_frequency_eV": 1.09, "highest_plasma_frequency_eV": 3.19, "resistivity_times_mean_free_path_along_best_axis_1e-16_ohm_m2": 14.9, "resistivity_times_mean_free_path_along_worst_axis_1e-16_ohm_m2": 90.9}, "structure": {"cell": {"a": 2.946, "c": 12.542}, "sites": [["V", "2g", 0, 0, 0.3389], ["V", "2h", "1/3", "2/3", 0.1707], ["Zn", "1a", 0, 0, 0], ["Ge", "1d", "1/3", "2/3", 0.5], ["N", "2i", "2/3", "1/3", 0.2535]], "relaxed_in": "r²SCAN", "starting_structure": "a calculated one from the Open Quantum Materials Database"}, "ground_state": {"method": "r²SCAN", "program": "dft", "energy_above_hull_meV_per_atom": 83, "magnetic_order": "antiferromagnetic"}, "notes_on_the_results": {"notes": ["The plasma frequency is 3.19 eV in the ab plane and 1.09 along c, with a root mean square of 2.68. On their own k-mesh, these sums have 0.46 states per eV and atom at the Fermi level.", "The resistivity times λ is 14.9 × 10⁻¹⁶ Ω m² in the ab plane and 90.9 along c, with a harmonic mean of 20.6.", "The remaining notes are on the crystal's structure and ground state.", "DFT often gives a metal weak moments that the real one lacks, so this one's may not be real."]}, "run_times": {"this_property": ["r²SCAN single point with band energies, 7 runs (16 atoms, 600 k-points, spin-polarised): from 32 s (bands at 60 k-points) to 3.3 min (bands at 736 k-points) on 16 vCPUs (AMD EPYC), summing to 9.8 min.", "BoltzTraP2, band interpolation and Boltzmann transport, 4 runs (16 atoms, 24 bands): from 5 s (104 irreducible k-points) to 11 s (736 irreducible k-points) on 4 vCPUs (AMD EPYC), summing to 30 s.", "Together these used 2.7 vCPU-hours."]}}